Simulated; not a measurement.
{"material": "amorphous Al₇₅Si₂₅ oxynitride with 11% N", "family": "silicate glasses and oxynitrides", "design": {"base": "Al", "second": "Si", "second_percent": 25, "third": null, "third_percent": 0, "fourth": null, "fourth_percent": 0, "nitrogen": 11}, "nominal_atomic_percent": {"Al": 29.52, "N": 6.67, "O": 53.96, "Si": 9.84}, "method": "One cell of this glass, which learned potentials quenched from the melt and DFT then relaxed. One cell's values scatter about the glass's. Springs kept the hot anions from pairing. So fast a quench leaves more disorder than a real glass has, and the composition may really crystallise or unmix. VASP then calculated the cells in r²SCAN+rVV10 at one k-point, without spin. A cell counts as relaxed if no force is over 0.15 eV/Å. A learned potential proposes how the ions follow a strain or a field, and directions in which it slides are pinned. That can leave one cell's modulus a fifth too high. The moduli are Voigt's averages, an upper bound. Neighbours are counted within 1.32 times the cation's usual distance to its three nearest anions, and their means are over the cations. The mean bond length averages each kind of bond's median. The formation energy is from the elements' crystals and molecules, whose runs had their own cutoff and k-meshes, with no correction. The electrons' responses are plain r²SCAN's. The spectrum is of independent electrons on a finer mesh, with the empty bands raised by HSE06's shift. Tauc's line is fitted where α is 30,000 to 200,000 per cm, and no gap is given where it ends well below the cells' lowest transitions. The index is at 633 nm, from ε∞ in a finite field, with that spectrum's dispersion.", "check_against_measurements": {"summary": "Against measurements on dense films and bulk glasses of oxides and oxynitrides, this method's mean error, and its root-mean-square error in a change, were: density 1% low and 5% (45 cases); Young's modulus 18% low and 21% (29 cases); index 1% high and 3% (34 cases); dielectric constant κ 3% low and 37% (76 cases); Tauc gap 13% low and 23% (31 cases, and 1 with no value). Over amorphous materials of all sorts, they were 1% high and 2% for 50 bond lengths, and 1% high and 13% for 53 coordination numbers. No formation energy or thermal conductivity was compared.", "properties": {"density": {"bar": "met", "least_change_taken_as_resolved": "12%"}, "Young's modulus": {"bar": "missed, with an error in a change of 21% (23% among films), against a bar of 11% and 64% for predicting no change", "least_change_taken_as_resolved": "26%"}, "refractive index": {"bar": "missed, with an error in a change of 4.1% among films, against a bar of 3.5% and 19% for predicting no change", "least_change_taken_as_resolved": "7%"}, "dielectric constant κ": {"bar": "missed, with an error in a change of 37% (45% among films), against a bar of 15% and 90% for predicting no change", "least_change_taken_as_resolved": "57%"}, "Tauc gap": {"bar": "missed, with an error in a change of 23%, against a bar of 9% and 39% for predicting no change", "least_change_taken_as_resolved": "26%"}, "mean bond length": {"bar": "missed, with an error in a change of 2.7% among films, against a bar of 2% and 22% for predicting no change", "least_change_taken_as_resolved": "4%"}, "mean coordination number": {"bar": "missed, with an error in a change of 13% (15% among films), against a bar of 10% and 69% for predicting no change", "least_change_taken_as_resolved": "17%"}}}, "atoms_in_the_cell": {"Al": 31, "N": 7, "O": 56, "Si": 10}, "density_g_per_cm3": 3.04, "youngs_modulus_gpa": 152.799, "mean_coordination": 4.488, "mean_bond_length_angstrom": 1.789, "formation_energy_ev_per_atom": -2.892, "bulk_modulus_gpa": 103.79, "shear_modulus_gpa": 60.894, "failures": [], "structure_from_the_learned_potential": {"cubic_cell_side_angstrom": 10.505, "positions_angstrom": {"Al": [[7.421, 6.787, 10.428], [10.249, 5.015, 10.171], [7.277, 3.85, 9.214], [9.58, 8.877, 9.399], [0.406, 9.026, 4.395], [5.16, 3.354, 1.541], [3.607, 6.055, 1.336], [0.757, 0.382, 7.306], [5.761, 0.878, 1.436], [2.302, 8.714, 7.045], [4.067, 4.378, 4.179], [6.75, 8.433, 7.99], [5.176, 9.044, 0.002], [8.764, 9.706, 6.649], [0.166, 3.163, 2.034], [8.822, 6.218, 7.85], [4.987, 6.143, 8.665], [5.931, 6.191, 2.697], [6.583, 5.625, 5.566], [8.105, 1.892, 2.468], [9.724, 6.841, 5.337], [3.418, 8.792, 2.06], [7.406, 0.613, 9.385], [2.946, 1.405, 2.996], [1.835, 9.582, 10.025], [0.671, 0.291, 2.083], [1.818, 6.299, 3.618], [9.894, 1.408, 10.338], [4.059, 6.925, 5.931], [1.38, 5.66, 7.288], [6.886, 9.165, 2.069]], "N": [[4.181, 4.492, 7.953], [0.18, 3.344, 0.207], [8.218, 7.601, 8.889], [0.592, 8.233, 10.206], [2.146, 7.011, 1.922], [2.951, 2.938, 4.515], [4.575, 4.804, 2.453]], "O": [[2.642, 6.937, 7.197], [7.193, 8.486, 6.236], [2.418, 10.282, 2.435], [5.166, 3.343, 10.276], [3.672, 5.504, 10.156], [4.335, 1.842, 2.021], [8.275, 1.676, 4.187], [2.102, 9.896, 8.312], [5.707, 9.746, 4.596], [8.169, 5.971, 6.216], [7.333, 10.154, 7.894], [5.628, 7.018, 4.657], [10.377, 6.542, 7.085], [8.821, 4.916, 9.098], [9.383, 8.635, 5.292], [7.357, 8.136, 3.367], [1.22, 4.589, 3.313], [0.081, 2.714, 4.669], [6.425, 5.534, 9.594], [0.049, 0.232, 3.86], [2.702, 2.862, 9.626], [7.344, 0.293, 2.089], [1.018, 4.69, 8.773], [9.012, 3.821, 2.447], [0.908, 0.392, 0.285], [7.988, 2.268, 9.667], [6.682, 3.554, 7.58], [0.179, 8.746, 2.388], [3.385, 9.027, 0.207], [0.901, 7.29, 4.688], [1.339, 4.546, 5.998], [3.278, 5.892, 4.669], [6.667, 2.566, 1.733], [5.516, 6.471, 6.957], [5.128, 9.699, 1.863], [5.298, 7.998, 8.983], [7.034, 5.178, 3.812], [3.496, 8.489, 3.831], [3.539, 0.57, 4.724], [1.912, 1.596, 6.641], [1.356, 9.581, 5.877], [5.346, 4.269, 5.47], [4.86, 7.245, 1.69], [8.88, 10.404, 10.076], [9.403, 6.115, 3.754], [9.625, 0.767, 6.244], [3.968, 8.781, 6.264], [10.146, 6.189, 0.964], [9.658, 1.509, 1.689], [0.338, 1.798, 8.657], [7.492, 5.952, 1.602], [6.877, 8.361, 0.53], [1.446, 2.041, 2.425], [5.857, 0.264, 10.204], [10.059, 9.55, 7.854], [4.564, 2.086, 6.658]], "Si": [[4.111, 9.552, 4.818], [3.878, 3.957, 9.5], [9.724, 1.354, 4.738], [1.126, 3.066, 9.336], [6.587, 8.4, 4.748], [8.412, 5.265, 2.874], [0.6, 7.562, 1.246], [3.211, 1.819, 5.806], [1.364, 3.669, 4.682], [5.193, 3.553, 6.988]]}}, "structure_relaxed_by_dft": {"cubic_cell_side_angstrom": 10.487, "positions_angstrom": {"Al": [[7.405, 6.771, 10.404], [10.238, 5.012, 10.154], [7.278, 3.84, 9.195], [9.562, 8.858, 9.381], [0.405, 9.018, 4.389], [5.152, 3.352, 1.536], [3.592, 6.044, 1.322], [0.75, 0.381, 7.296], [5.752, 0.88, 1.434], [2.308, 8.707, 7.036], [4.064, 4.368, 4.17], [6.737, 8.423, 7.982], [5.163, 9.028, 0.003], [8.746, 9.696, 6.642], [0.169, 3.16, 2.039], [8.81, 6.198, 7.831], [4.979, 6.122, 8.641], [5.914, 6.198, 2.7], [6.574, 5.604, 5.554], [8.09, 1.896, 2.467], [9.704, 6.832, 5.326], [3.418, 8.763, 2.059], [7.395, 0.613, 9.372], [2.941, 1.392, 2.997], [1.833, 9.577, 10.008], [0.666, 0.292, 2.083], [1.817, 6.291, 3.618], [9.862, 1.411, 10.324], [4.058, 6.914, 5.914], [1.379, 5.658, 7.274], [6.882, 9.152, 2.061]], "N": [[4.18, 4.47, 7.93], [0.194, 3.343, 0.212], [8.205, 7.586, 8.871], [0.598, 8.216, 10.183], [2.136, 7.007, 1.919], [2.942, 2.933, 4.512], [4.56, 4.802, 2.444]], "O": [[2.644, 6.929, 7.179], [7.172, 8.468, 6.231], [2.41, 10.252, 2.436], [5.149, 3.321, 10.257], [3.659, 5.489, 10.126], [4.333, 1.838, 2.032], [8.241, 1.681, 4.188], [2.101, 9.893, 8.297], [5.706, 9.73, 4.581], [8.159, 5.958, 6.197], [7.327, 10.144, 7.877], [5.618, 7.001, 4.634], [10.362, 6.541, 7.072], [8.814, 4.904, 9.084], [9.359, 8.63, 5.282], [7.35, 8.113, 3.352], [1.224, 4.581, 3.294], [0.06, 2.728, 4.656], [6.42, 5.511, 9.571], [0.038, 0.239, 3.858], [2.691, 2.839, 9.598], [7.335, 0.297, 2.089], [1.017, 4.687, 8.754], [8.996, 3.806, 2.449], [0.908, 0.401, 0.285], [7.994, 2.262, 9.662], [6.688, 3.539, 7.561], [0.168, 8.742, 2.384], [3.375, 9.014, 0.208], [0.898, 7.284, 4.678], [1.332, 4.543, 5.988], [3.273, 5.88, 4.66], [6.662, 2.57, 1.724], [5.509, 6.45, 6.937], [5.122, 9.682, 1.862], [5.289, 7.975, 8.97], [7.018, 5.165, 3.801], [3.497, 8.464, 3.83], [3.533, 0.57, 4.711], [1.898, 1.6, 6.63], [1.36, 9.571, 5.865], [5.34, 4.252, 5.455], [4.832, 7.245, 1.692], [8.862, 10.378, 10.063], [9.39, 6.108, 3.745], [9.606, 0.777, 6.244], [3.974, 8.771, 6.261], [10.12, 6.18, 0.968], [9.641, 1.506, 1.69], [0.318, 1.79, 8.642], [7.469, 5.941, 1.591], [6.861, 8.339, 0.53], [1.44, 2.035, 2.439], [5.845, 0.265, 10.184], [10.044, 9.531, 7.841], [4.565, 2.063, 6.645]], "Si": [[4.109, 9.536, 4.811], [3.867, 3.938, 9.472], [9.693, 1.362, 4.737], [1.116, 3.057, 9.314], [6.584, 8.38, 4.738], [8.395, 5.258, 2.862], [0.596, 7.553, 1.244], [3.204, 1.814, 5.798], [1.357, 3.663, 4.672], [5.198, 3.531, 6.971]]}}, "run_times": ["melt and quench on the learned potential PET-MAD-S 1.6 (with VASP's single points, to correct its pressure), 6 runs (99 to 104 atoms): 6,031 to 8,947 s each on 4 vCPUs (AMD EPYC).", "r²SCAN+rVV10 relaxation in VASP, 6 runs (99 to 104 atoms): 223 to 362 s each on 16 vCPUs (AMD EPYC, Intel Xeon).", "r²SCAN response to a field in VASP, 4 runs (99 to 104 atoms): 355 to 1,108 s each on 16 vCPUs (AMD EPYC, Intel Xeon).", "r²SCAN+rVV10 force constants in VASP, 4 runs (99 to 104 atoms): 479 to 690 s each on 16 vCPUs (AMD EPYC).", "r²SCAN+rVV10 elastic constants in VASP, 6 runs (99 to 104 atoms): 486 to 830 s each on 16 vCPUs (AMD EPYC, Intel Xeon).", "HSE06 levels in VASP, 4 runs (99 to 104 atoms): 98 to 134 s each on 16 vCPUs (AMD EPYC).", "r²SCAN optical spectrum in VASP, 4 runs (99 to 104 atoms): 293 to 528 s each on 16 vCPUs (AMD EPYC, Intel Xeon)."]}